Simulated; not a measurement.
{"formula": "HfTaO3N", "space_group": "P2_1", "property": "Bader charges", "method": {"name": "r²SCAN, with Bader's analysis of the density", "program": "our DFT code", "known_error": "In our tests on over 100 crystals, our DFT code's and VASP's mean charges of an element differed by 0.01 e in the median, and by about 0.3 e at most, in perchlorates, where our DFT code's match a calculation with all the electrons."}, "notes": ["Sites are numbered by element in the order of the structure's list, and are given only where an element's atoms differ by 0.05 e or more.", "A Bader charge is not an oxidation state: in a salt it's usually smaller, and in an alloy it also counts how the atoms share the space.", "Our own script averages the atoms' charges, and gives any maximum of the density on a bond between two like atoms of a non-metal or metalloid to those atoms.", "The values leave out spin–orbit coupling.", "The remaining notes are on the crystal's structure and ground state.", "In a wide-gap oxide of Ti, V, Nb, Ta, Mo or W, the gap in r²SCAN is typically 0 to 15% below the measured edge of absorption, by our tests."], "values": {"mean_charges_e": {"Hf": 2.68, "Ta": 2.89, "O": -1.31, "N": -1.64}, "charges_of_unlike_sites_e": {"O1": -1.34, "O2": -1.31, "O3": -1.28}, "mean_basin_volumes_Å3": {"Hf": 9.8, "Ta": 9.3, "O": 11.7, "N": 12.6}}, "structure": {"cell": {"a": 5.043, "b": 5.09, "c": 5.278, "beta": 99.14}, "sites": [["Hf", "2a", 0.2181, 0, 0.0359], ["Ta", "2a", 0.2123, 0.5919, 0.5368], ["O", "2a", 0.0537, 0.292, 0.7713], ["O", "2a", 0.4258, 0.6969, 0.8948], ["O", "2a", 0.4415, 0.844, 0.3979], ["N", "2a", 0.0519, 0.3045, 0.2906]], "relaxed_in": "r²SCAN", "starting_structure": "a calculated one from the Materials Project"}, "ground_state": {"method": "r²SCAN", "program": "our DFT code", "energy_above_hull_meV_per_atom": 52, "magnetic_order": "none"}, "run_times": {"this_property": ["Our DFT code, r²SCAN single point with Bader charges (12 atoms, 280 k-points): 41 s on 4 vCPUs (AMD EPYC)."]}}